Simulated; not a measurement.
{"formula": "Al2Si4O10(O2)", "space_group": "P-1", "property": "Bader charges", "method": {"name": "r²SCAN+rVV10, with Bader's analysis of the density", "program": "our DFT code", "known_error": "In our tests on over 100 crystals, our DFT code's and VASP's mean charges of an element differed by 0.01 e in the median, and by about 0.3 e at most, in perchlorates, where our DFT code's match a calculation with all the electrons."}, "notes": ["Sites are numbered by element in the order of the structure's list, and are given only where an element's atoms differ by 0.05 e or more.", "A Bader charge is not an oxidation state: in a salt it's usually smaller, and in an alloy it also counts how the atoms share the space.", "Our own script averages the atoms' charges, and gives any maximum of the density on a bond between two like atoms of a non-metal or metalloid to those atoms.", "The remaining notes are on the crystal's structure and ground state.", "The gap in r²SCAN+rVV10 is typically 20 to 30% too narrow, by our tests."], "structure": {"cell": {"a": 5.214, "b": 5.222, "c": 9.274, "alpha": 85.96, "beta": 79.53, "gamma": 60.08}, "sites": [["Al", "2i", 0.1857, 0.1854, -0.0002], ["Si", "2i", 0.2394, 0.5065, 0.7033], ["Si", "2i", 0.4151, 0.1499, 0.2978], ["O", "2i", 0.0569, 0.9217, 0.072], ["O", "2i", 0.0624, 0.2839, 0.3643], ["O", "2i", 0.1394, 0.4959, 0.8802], ["O", "2i", 0.3937, 0.174, 0.6367], ["O", "2i", 0.4724, 0.6288, 0.6655], ["O", "2i", 0.4591, 0.1028, 0.1205]], "relaxed_in": "r²SCAN+rVV10", "starting_structure": "a calculated one from the Alexandria database"}, "values": {"mean_charges_e": {"Al": 2.61, "Si": 3.35, "O": -1.55}, "charges_of_unlike_sites_e": {"O1": -0.88, "O2": -1.67, "O3": -1.7, "O4": -1.67, "O5": -1.68, "O6": -1.7}, "mean_basin_volumes_Å3": {"Al": 3.1, "Si": 2.7, "O": 16.1}}, "ground_state": {"method": "r²SCAN+rVV10", "program": "our DFT code", "energy_above_hull_meV_per_atom": 82, "magnetic_order": "none"}, "notes_on_the_results": {"notes": ["The basins leave out 2% of the cell, where the density is under 0.001 electrons per bohr³."]}, "run_times": {"this_property": ["Our DFT code, r²SCAN+rVV10 single point with Bader charges (18 atoms, 196 k-points): 12 s on 16 vCPUs (AMD EPYC)."]}}